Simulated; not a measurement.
{"series": "Guests put into the same voids of amorphous Ru₅₀Zr₅₀, in which only the guest changes", "guest": "Y", "host": "amorphous Ru₅₀Zr₅₀", "what": "One extra Y atom, put in turn into each cell's roomiest void and the roomiest that lies 4.5 Å or more from that, and the lowest way that was found out of the place in which it comes to rest. That can be the site of a host atom, which it has pushed away. These are single hops, often uphill or with neighbours moving too, and not a path across the film.", "method": "Plane-wave PAW DFT in our DFT code, in neutral cells at the host's own lattice, with a Gaussian smearing of 0.1 eV and no vibrational terms. r²SCAN relaxed the atoms to about 0.025 eV/Å, and ran climbing-image elastic bands to 0.06, at the one k-point (¼, ¼, ¼) and without the program's default test that a top has only one unstable direction. Its energies are single points with a search for lower electronic states, on a shifted 2×2×2 mesh, with a smooth cutoff centred on 510 eV, and are extrapolated to no smearing. PBEsol and RPBE have the same structures, scaled to the host's volume in that functional, with no relaxation or search of their own, so a very low barrier can come out negative. They start from r²SCAN's state, or for a foreign guest from V to Ni afresh, with a moment on it.", "search": "The learned potential PET-MAD-S 1.6 let the guest fall, up to six times, to any lower state that it found within 2 Å or behind a barrier under 0.3 eV. It then pulled it in up to 16 directions until it rested in a well 2 Å or more away, and relaxed up to six of those paths. r²SCAN ran up to four of the lowest. From r²SCAN's start, another learned potential then made bands to up to 32 points around the guest, and r²SCAN ran up to three of the lowest. Where r²SCAN met a lower start, both searches proposed again from there, for up to six rounds in all. r²SCAN's lowest band from the last start that moves the guest 1.8 Å or more is given, with any that ends in a well preferred.", "definitions": "The solution energy is the cell's with the guest, less the host's and that of an atom of the guest's element. Where the host relaxed to a lower state once the guest was taken out, that state is the reference (host_settled_by_eV). The barrier is the path's top over its start, and the top over the element is the sum of those two. Any settling of the glass along the path counts in its top and end. An element's reference is its crystal, relaxed in each functional: hexagonal close-packed Y (μB an atom: 0.7 in r²SCAN, though the real metal is no magnet). A rate is (kT/h) exp(−barrier/kT), with that prefactor assumed, for a guest that is already at the start. It ignores the hop back, and so is no rate of diffusion. Neighbours lie within 0.45 Å of the sum of the two covalent radii. Charges and volumes are Bader's, and are null where the program warned of unstable basins at or beside the guest, and for Be, whose charges proved erratic. Moments are Hirshfeld's, and in a host that is otherwise no magnet a small one on the cell alone may be an artefact. atoms_near lists those within 3.6 Å of the guest, by their x, y and z from it in Å. band is at the one k-point, and gives each image's distance of the guest from its start in Å, and its energy in eV. Of the other bands, an unfinished one was usually stopped as too high, so its top is no saddle, and one to no well ends under 0.05 eV below its top. band's_warnings are the program's own codes. estimated_change_at_a_relaxed_volume_eV comes from the pressures and the bulk modulus, and isn't included in any value.", "lab_check": "This missed its check. In 16 scored cases in glasses of metals alone, the main method's mean barrier was on average 48% from the measured activation energy of diffusion (Hahn et al., 1987; Dörner and Mehrer, 1991; Sharma et al., 1994; Faupel et al., 2003; Rigoni et al., 2024), and too low in all, where our mark was 20%. So these single hops' barriers and rates shouldn't be taken for those of long-range diffusion. Changes between guests in one glass were off by a mean of 0.18 eV, or 65% of their measured size, and 8 of the 8 over 0.3 eV had the right sign. Ag's mean barrier in CuZr was 32% over a doubtful measurement that we had set aside beforehand. No solution energy was checked.", "known_errors": "Sites differ, so in nitrides and carbides a case's mean solution energy has a standard error of about 0.24 eV (34% of its typical size), and its mean barrier one of 0.23 eV (18%). In other hosts those are 0.16 eV (26%) and 0.18 eV (16%). A missed path leaves a barrier too high, and a missed site leaves a solution energy too high and usually its barrier too low. A settling of the glass that no run exposed counts as binding, and leaves a solution energy too low. The later rounds of the search lowered the first round's top by over 0.1 eV in 161 of 791 voids. In 5% of hops the motion across the top is chiefly the host's, so the barrier of the guest's own step may differ. In 15 cases, a search twice as hard from another seed moved 90 solution energies by a mean of 0.24 eV (31% of their mean size): 22 down and 14 up by over 0.1 eV, and at worst by 2.0. It moved 88 barriers by a mean of 0.29 eV (22% of their mean size): 22 down and 24 up by over 0.1 eV, and at worst by 2.5. It moved those 15 cases' mean barriers by a mean of 0.16 eV (12% of their mean size). Going from the one k-point to the mesh moved 1309 barriers of voids and vacancies by a mean of 0.05 eV (5% of their mean size), and a 3×3×3 mesh then moved 16 voids' barriers by a mean of 0.02 eV (1% of their mean size). VASP's r²SCAN, on the same structures, differed from 23 barriers by a mean of 0.005 eV (0.5% of their mean size). The test of a top's order left 13 voids' barriers unchanged, 12 of them in metallic glasses. Three more, in trial cells of nitrides, gave no comparison, as the repeat found a lower start. No larger cell was tried.", "the_host": {"cells": "3 periodic cells with no surface, chosen from four or five for a low energy and no strong Bragg peak, though so small a cell can be partly ordered or demixed. Learned potentials quenched them from the melt (NEP89, under 1 GPa, at about 7 and 30 K/ps; PET-MAD-S 1.6 at about 50 K/ps). The learned PET-MAD-S 1.6 annealed each briefly and kept whichever of 570 or more local disturbances, swaps of unlike atoms among them, lowered it, and r²SCAN relaxed it to about zero stress. Such a glass can still settle further, and a deposited film can be more porous, less pure or crystalline.", "atoms_in_a_cell": {"Ru": 50, "Zr": 50}, "in_r²SCAN_without_spin": {"density_g_cm3": 8.82, "one_cell's_rough_bulk_modulus_GPa": 170, "states_at_the_Fermi_level_per_eV_and_atom": 0.71}}, "over_the_voids": {"solution_energy_eV": {"count": 6, "r²SCAN's_range": [0.39, 1.18], "r²SCAN's_standard_error": 0.13, "methods'_agreement_beyond_0.05_eV": {"on_each_member's_sign": {"agree": 6, "disagree": 0}, "on_each_pair's_order": {"agree": 13, "disagree": 0, "too_close_to_tell": 2}}}, "barrier_eV": {"count": 6, "r²SCAN's_range": [0.89, 1.96], "r²SCAN's_standard_error": 0.17, "methods'_agreement_beyond_0.05_eV": {"on_each_member's_sign": {"agree": 6, "disagree": 0}, "on_each_pair's_order": {"agree": 13, "disagree": 0, "too_close_to_tell": 2}}}, "top_over_the_element_eV": {"count": 6, "r²SCAN's_range": [1.77, 2.45], "r²SCAN's_standard_error": 0.11, "methods'_agreement_beyond_0.05_eV": {"on_each_member's_sign": {"agree": 6, "disagree": 0}, "on_each_pair's_order": {"agree": 10, "disagree": 1, "too_close_to_tell": 4}}}}, "voids": [{"cell": 1, "took_the_site_of_a_host_atom": "Ru", "solution_energy_eV": {"r²SCAN": 0.39, "PBEsol": 0.16, "RPBE": 0.31}, "barrier_eV": {"r²SCAN": 1.96, "PBEsol": 2.19, "RPBE": 1.91}, "top_over_the_element_eV": {"r²SCAN": 2.35, "PBEsol": 2.34, "RPBE": 2.22}, "end_over_start_eV": {"r²SCAN": 1.31, "PBEsol": 1.49, "RPBE": 1.21}, "log10_of_the_hop's_rate_per_s": {"100 °C": {"r²SCAN": -13.6, "PBEsol": -16.6, "RPBE": -13.0, "spread": 3.6}, "400 °C": {"r²SCAN": -1.5, "PBEsol": -3.2, "RPBE": -1.2, "spread": 2.0}}, "in_r²SCAN": {"start's_distance_from_the_void_Å": 1.5, "at_the_start": {"neighbours": {"Ru": {"count": 6, "shortest_Å": 2.7, "mean_Å": 3.02}, "Zr": {"count": 8, "shortest_Å": 3.06, "mean_Å": 3.28}}, "charge_e": 1.3, "volume_Å³": 15.3, "moment_μB": 0.0}, "host_atoms_displaced_over_1_Å_at_the_start": {"Ru": 1}, "rise_in_the_cell's_pressure_on_insertion_GPa": 2.37, "estimated_change_at_a_relaxed_volume_eV": {"solution_energy": -0.19, "barrier": -0.14}, "at_the_top": {"neighbours": {"Ru": {"count": 7, "shortest_Å": 2.65, "mean_Å": 2.99}, "Zr": {"count": 7, "shortest_Å": 2.99, "mean_Å": 3.51}}, "charge_e": 1.45, "volume_Å³": 15.1, "moment_μB": 0.0, "atoms_near": "Ru -1.14 0.81 -2.25; Ru 1.17 -2.61 -0.18; Ru -0.69 2.23 1.74; Zr 2.13 1.67 1.28; Ru -1.72 -2.43 0.52; Ru 0.63 2.81 -0.92; Ru -1.41 -0.66 2.62; Zr -0.86 -2.14 -2.06; Zr 1.20 -1.40 2.54; Zr -3.30 0.39 -0.48; Ru 3.18 -0.87 0.88"}, "moving_most_across_the_top": "Zr, 3.4 Å from the guest", "at_the_end": {"neighbours": {"Ru": {"count": 6, "shortest_Å": 2.68, "mean_Å": 3.03}, "Zr": {"count": 9, "shortest_Å": 3.14, "mean_Å": 3.5}}, "charge_e": 1.42, "volume_Å³": 15.8, "moment_μB": 0.0}, "jump_Å": 2.94, "neighbours_left_behind": 7, "other_atoms_that_moved_over_1_Å": ["Ru 3.4", "Zr 3.4", "Ru 1.5"], "band": [[0.0, 0.0], [0.2, 0.23], [0.5, 0.64], [1.1, 1.41], [1.5, 1.81], [2.0, 2.12], [2.4, 1.9], [2.6, 1.76], [2.8, 1.49], [2.9, 1.43], [2.9, 1.35]], "other_bands'_tops_eV": ["3.45 (unfinished)", "4.17 (unfinished)"], "moved_with_spin": false, "rise_in_the_cell's_pressure_from_start_to_top_GPa": 0.74}}, {"cell": 1, "took_the_site_of_a_host_atom": "Zr", "solution_energy_eV": {"r²SCAN": 0.56, "PBEsol": 0.3, "RPBE": 0.43}, "barrier_eV": {"r²SCAN": 1.76, "PBEsol": 1.83, "RPBE": 1.64}, "top_over_the_element_eV": {"r²SCAN": 2.32, "PBEsol": 2.13, "RPBE": 2.08}, "end_over_start_eV": {"r²SCAN": 0.62, "PBEsol": 0.97, "RPBE": 0.77}, "log10_of_the_hop's_rate_per_s": {"100 °C": {"r²SCAN": -10.9, "PBEsol": -11.8, "RPBE": -9.3, "spread": 2.5}, "400 °C": {"r²SCAN": -0.1, "PBEsol": -0.6, "RPBE": 0.8, "spread": 1.4}}, "in_r²SCAN": {"start's_distance_from_the_void_Å": 1.8, "at_the_start": {"neighbours": {"Ru": {"count": 5, "shortest_Å": 2.77, "mean_Å": 2.97}, "Zr": {"count": 9, "shortest_Å": 3.16, "mean_Å": 3.48}}, "charge_e": 1.48, "volume_Å³": 15.7, "moment_μB": 0.0}, "host_atoms_displaced_over_1_Å_at_the_start": {"Zr": 2}, "rise_in_the_cell's_pressure_on_insertion_GPa": 2.37, "estimated_change_at_a_relaxed_volume_eV": {"solution_energy": -0.19, "barrier": -0.13}, "at_the_top": {"neighbours": {"Ru": {"count": 5, "shortest_Å": 2.8, "mean_Å": 3.29}, "Zr": {"count": 10, "shortest_Å": 2.99, "mean_Å": 3.34}}, "charge_e": 1.26, "volume_Å³": 16.3, "moment_μB": 0.0}, "moving_most_across_the_top": "Zr, 3.0 Å from the guest", "at_the_end": {"neighbours": {"Ru": {"count": 6, "shortest_Å": 2.53, "mean_Å": 3.18}, "Zr": {"count": 9, "shortest_Å": 2.83, "mean_Å": 3.35}}, "charge_e": 1.18, "volume_Å³": 16.0, "moment_μB": 0.0}, "jump_Å": 2.48, "neighbours_left_behind": 8, "other_atoms_that_moved_over_1_Å": ["Zr 2.9", "Zr 1.5"], "band": [[0.0, 0.0], [0.2, 0.18], [0.5, 0.75], [0.9, 1.38], [1.2, 1.75], [1.6, 1.45], [1.7, 1.21], [1.9, 1.41], [2.0, 1.42], [2.2, 0.99], [2.5, 0.69]], "other_bands'_tops_eV": ["2.21 (unfinished)", "2.66 (unfinished)", "3.94 (unfinished)"], "moved_with_spin": false, "rise_in_the_cell's_pressure_from_start_to_top_GPa": 0.71}}, {"cell": 2, "solution_energy_eV": {"r²SCAN": 0.57, "PBEsol": 0.46, "RPBE": 0.48}, "barrier_eV": {"r²SCAN": 1.87, "PBEsol": 1.94, "RPBE": 1.9}, "top_over_the_element_eV": {"PBEsol": 2.4, "RPBE": 2.38}, "end_over_start_eV": {"r²SCAN": 0.7, "PBEsol": 0.69, "RPBE": 0.7}, "log10_of_the_hop's_rate_per_s": {"100 °C": {"r²SCAN": -12.4, "PBEsol": -13.3, "RPBE": -12.7, "spread": 0.9}, "400 °C": {"r²SCAN": -0.9, "PBEsol": -1.4, "RPBE": -1.0, "spread": 0.5}}, "in_r²SCAN": {"start's_distance_from_the_void_Å": 1.4, "at_the_start": {"neighbours": {"Ru": {"count": 5, "shortest_Å": 2.64, "mean_Å": 3.02}, "Zr": {"count": 9, "shortest_Å": 3.04, "mean_Å": 3.31}}, "charge_e": 1.28, "volume_Å³": 15.6, "moment_μB": 0.0}, "host_atoms_displaced_over_1_Å_at_the_start": {"Ru": 2, "Zr": 1}, "rise_in_the_cell's_pressure_on_insertion_GPa": 2.83, "estimated_change_at_a_relaxed_volume_eV": {"solution_energy": -0.27, "barrier": -0.03}, "at_the_top": {"neighbours": {"Ru": {"count": 7, "shortest_Å": 2.6, "mean_Å": 3.13}, "Zr": {"count": 7, "shortest_Å": 2.77, "mean_Å": 3.26}}, "charge_e": 1.32, "volume_Å³": 15.3, "moment_μB": 0.0}, "moving_most_across_the_top": "the guest", "at_the_end": {"neighbours": {"Ru": {"count": 5, "shortest_Å": 2.61, "mean_Å": 2.93}, "Zr": {"count": 8, "shortest_Å": 2.99, "mean_Å": 3.25}}, "charge_e": 1.24, "volume_Å³": 15.2, "moment_μB": 0.0}, "jump_Å": 2.6, "neighbours_left_behind": 6, "other_atoms_that_moved_over_1_Å": ["Zr 2.0", "Ru 1.8", "Zr 1.3", "Ru 1.2", "Ru 1.1"], "band": [[0.0, 0.0], [0.0, -0.03], [0.2, 0.35], [0.8, 1.5], [1.4, 1.82], [1.9, 1.73], [2.1, 1.33], [2.4, 0.91], [2.7, 0.44], [2.6, 0.56], [2.6, 0.63]], "band's_warnings": ["neb_end_point"], "other_bands'_tops_eV": ["2.05", "2.62", "2.37 (unfinished)"], "moved_with_spin": false, "rise_in_the_cell's_pressure_from_start_to_top_GPa": 0.16}}, {"cell": 2, "took_the_site_of_a_host_atom": "Zr", "barrier_eV": {"PBEsol": 1.57, "RPBE": 1.39}, "end_over_start_eV": {"r²SCAN": 1.17, "PBEsol": 1.6, "RPBE": 1.24}, "log10_of_the_hop's_rate_per_s": {"100 °C": {"r²SCAN": -4.8, "PBEsol": -8.2, "RPBE": -5.9, "spread": 3.4}, "400 °C": {"r²SCAN": 3.4, "PBEsol": 1.4, "RPBE": 2.7, "spread": 2.0}}, "in_r²SCAN": {"start's_distance_from_the_void_Å": 1.2, "at_the_start": {"neighbours": {"Ru": {"count": 6, "shortest_Å": 2.87, "mean_Å": 3.12}, "Zr": {"count": 8, "shortest_Å": 3.01, "mean_Å": 3.26}}, "charge_e": 1.3, "volume_Å³": 15.8, "moment_μB": 0.0, "atoms_near": "Ru 1.57 -1.39 -1.96; Ru -2.79 -0.75 -0.43; Zr 1.72 -2.32 0.87; Zr -1.43 1.82 1.97; Ru 1.20 1.25 2.51; Ru 0.89 2.88 0.72; Ru 0.25 -1.15 2.87; Zr 0.32 2.48 -1.84; Zr -0.77 -0.47 -3.03; Zr -1.62 -2.46 1.38; Zr 2.97 1.40 -0.23; Zr -2.74 1.91 -1.15"}, "host_atoms_displaced_over_1_Å_at_the_start": {"Zr": 2}, "rise_in_the_cell's_pressure_on_insertion_GPa": 3.11, "estimated_change_at_a_relaxed_volume_eV": {"solution_energy": -0.32, "barrier": -0.13}, "at_the_top": {"neighbours": {"Ru": {"count": 5, "shortest_Å": 2.59, "mean_Å": 3.05}, "Zr": {"count": 9, "shortest_Å": 2.98, "mean_Å": 3.5}}, "charge_e": 1.33, "volume_Å³": 16.7, "moment_μB": 0.0}, "moving_most_across_the_top": "the guest", "at_the_end": {"neighbours": {"Ru": {"count": 5, "shortest_Å": 2.8, "mean_Å": 3.02}, "Zr": {"count": 10, "shortest_Å": 3.02, "mean_Å": 3.53}}, "charge_e": 1.48, "volume_Å³": 15.8, "moment_μB": 0.0}, "jump_Å": 2.64, "neighbours_left_behind": 6, "other_atoms_that_moved_over_1_Å": ["Zr 2.2", "Zr 2.0", "Ru 1.5", "Zr 1.4", "Ru 1.2", "Ru 1.1"], "band": [[0.0, 0.0], [0.1, 0.29], [0.4, 0.95], [1.2, 1.28], [1.8, 1.27], [2.2, 0.95], [2.4, 0.68], [2.7, 0.03], [2.5, 0.66], [2.5, 1.07], [2.6, 1.15]], "band's_warnings": ["neb_end_point"], "other_bands'_tops_eV": ["1.28"], "moved_with_spin": false, "rise_in_the_cell's_pressure_from_start_to_top_GPa": 0.59}}, {"cell": 3, "solution_energy_eV": {"r²SCAN": 0.88, "PBEsol": 0.57, "RPBE": 0.72}, "barrier_eV": {"r²SCAN": 0.89, "PBEsol": 1.02, "RPBE": 0.92}, "top_over_the_element_eV": {"r²SCAN": 1.77, "PBEsol": 1.59, "RPBE": 1.64}, "end_over_start_eV": {"r²SCAN": 0.0, "PBEsol": 0.32, "RPBE": 0.11}, "log10_of_the_hop's_rate_per_s": {"100 °C": {"r²SCAN": 0.9, "PBEsol": -0.9, "RPBE": 0.5, "spread": 1.8}, "400 °C": {"r²SCAN": 6.5, "PBEsol": 5.5, "RPBE": 6.3, "spread": 1.0}}, "in_r²SCAN": {"start's_distance_from_the_void_Å": 3.4, "at_the_start": {"neighbours": {"Ru": {"count": 8, "shortest_Å": 2.86, "mean_Å": 3.09}, "Zr": {"count": 8, "shortest_Å": 2.9, "mean_Å": 3.44}}, "charge_e": 1.46, "volume_Å³": 15.0, "moment_μB": 0.0}, "host_atoms_displaced_over_1_Å_at_the_start": {"Ru": 3, "Zr": 2}, "rise_in_the_cell's_pressure_on_insertion_GPa": 2.06, "estimated_change_at_a_relaxed_volume_eV": {"solution_energy": -0.15, "barrier": -0.07}, "at_the_top": {"neighbours": {"Ru": {"count": 6, "shortest_Å": 2.6, "mean_Å": 2.91}, "Zr": {"count": 7, "shortest_Å": 3.06, "mean_Å": 3.37}}, "charge_e": 1.29, "volume_Å³": 14.9, "moment_μB": 0.0, "atoms_near": "Ru 2.26 0.72 1.06; Ru -0.10 -1.54 -2.12; Ru -1.10 1.23 -2.05; Ru -2.53 -0.34 1.09; Zr 2.58 -1.64 -0.19; Zr 0.00 0.24 3.06; Ru 0.46 2.98 -0.54; Zr -1.65 2.47 1.04; Zr -1.60 -2.77 0.82; Zr -2.60 -1.08 -1.91"}, "moving_most_across_the_top": "the guest", "at_the_end": {"neighbours": {"Ru": {"count": 6, "shortest_Å": 2.59, "mean_Å": 2.91}, "Zr": {"count": 7, "shortest_Å": 3.22, "mean_Å": 3.46}}, "charge_e": 1.4, "volume_Å³": 15.2, "moment_μB": 0.0}, "jump_Å": 2.56, "neighbours_left_behind": 9, "other_atoms_that_moved_over_1_Å": ["Zr 1.8", "Ru 1.7", "Zr 1.7", "Ru 1.4", "Zr 1.4", "Ru 1.2", "Zr 1.1", "Ru 1.1"], "band": [[0.0, 0.0], [0.2, 0.33], [0.8, 0.78], [1.6, 0.94], [2.0, 0.69], [2.2, 0.41], [2.6, 0.03]], "other_bands'_tops_eV": ["1.08", "1.23 (unfinished)", "1.32 (unfinished)", "1.61 (unfinished)"], "moved_with_spin": false, "rise_in_the_cell's_pressure_from_start_to_top_GPa": 0.44}}, {"cell": 3, "took_the_site_of_a_host_atom": "Ru", "solution_energy_eV": {"r²SCAN": 1.18, "PBEsol": 1.15, "RPBE": 1.14}, "barrier_eV": {"r²SCAN": 1.27, "PBEsol": 1.12, "RPBE": 1.14}, "top_over_the_element_eV": {"r²SCAN": 2.45, "PBEsol": 2.28, "RPBE": 2.28}, "end_over_start_eV": {"r²SCAN": 0.21, "PBEsol": -0.02, "RPBE": 0.21}, "log10_of_the_hop's_rate_per_s": {"100 °C": {"r²SCAN": -4.2, "PBEsol": -2.3, "RPBE": -2.5, "spread": 1.9}, "400 °C": {"r²SCAN": 3.7, "PBEsol": 4.7, "RPBE": 4.6, "spread": 1.0}}, "in_r²SCAN": {"start's_distance_from_the_void_Å": 1.8, "at_the_start": {"neighbours": {"Ru": {"count": 5, "shortest_Å": 2.64, "mean_Å": 2.98}, "Zr": {"count": 10, "shortest_Å": 2.98, "mean_Å": 3.43}}, "charge_e": 1.3, "volume_Å³": 15.8, "moment_μB": 0.0}, "host_atoms_displaced_over_1_Å_at_the_start": {"Ru": 2, "Zr": 1}, "rise_in_the_cell's_pressure_on_insertion_GPa": 2.84, "estimated_change_at_a_relaxed_volume_eV": {"solution_energy": -0.28, "barrier": 0.04}, "at_the_top": {"neighbours": {"Ru": {"count": 4, "shortest_Å": 2.54, "mean_Å": 2.85}, "Zr": {"count": 9, "shortest_Å": 2.97, "mean_Å": 3.38}}, "charge_e": 1.25, "volume_Å³": 15.9, "moment_μB": 0.0, "atoms_near": "Ru 0.23 -2.53 0.15; Ru -1.82 0.40 -2.09; Ru -1.55 2.31 0.63; Zr -1.40 -1.56 2.10; Zr -0.19 2.48 -1.77; Zr 1.26 2.58 1.28; Ru -0.58 1.00 2.98; Zr 2.38 -1.47 1.58; Zr 2.88 0.97 -1.32; Zr 0.53 -0.32 -3.29"}, "moving_most_across_the_top": "Ru, 2.8 Å from the guest", "at_the_end": {"neighbours": {"Ru": {"count": 6, "shortest_Å": 2.72, "mean_Å": 3.0}, "Zr": {"count": 8, "shortest_Å": 2.81, "mean_Å": 3.38}}, "charge_e": 1.28, "volume_Å³": 14.9, "moment_μB": 0.0}, "jump_Å": 2.21, "neighbours_left_behind": 6, "other_atoms_that_moved_over_1_Å": ["Ru 2.6", "Zr 1.3"], "band": [[0.0, 0.0], [0.1, 0.03], [0.3, 0.11], [0.4, 0.2], [0.7, 0.45], [1.0, 0.91], [1.2, 1.17], [1.5, 1.1], [1.8, 0.53], [2.1, 0.17], [2.2, 0.09]], "other_bands'_tops_eV": ["1.58", "1.60 (unfinished)"], "moved_with_spin": false, "rise_in_the_cell's_pressure_from_start_to_top_GPa": -0.21}}], "run_times": ["a search for paths on the learned potential PET-MAD-S 1.6 (101 atoms): 3,196 s on 16 vCPUs (Intel Xeon).", "r²SCAN relaxations and elastic bands in our DFT code, for a guest in a void, 11 runs (101 atoms): 38 to 190 s each on one H100.", "searches for saddles and their ends with a learned potential, and not DFT, 6 runs (101 atoms): 5 to 83 s each on one shared H100.", "searches for lower electronic states, and single points in r²SCAN, PBEsol and RPBE, in our DFT code, 7 runs (100 to 101 atoms): 48 to 140 s each on one H100.", "a search for paths on the learned potential PET-MAD-S 1.6 (101 atoms): 1,446 s on 4 vCPUs (AMD EPYC).", "r²SCAN relaxation of an element's crystal in our DFT code (2 atoms): 22 s on 8 vCPUs (AMD EPYC).", "PBEsol relaxation of an element's crystal in our DFT code (2 atoms): 14 s on 8 vCPUs (AMD EPYC).", "RPBE relaxation of an element's crystal in our DFT code (2 atoms): 13 s on 8 vCPUs (AMD EPYC).", "searches for lower electronic states, and single points in r²SCAN, PBEsol and RPBE, in our DFT code, 2 runs (100 atoms): 42 to 43 s each on one H200."]}